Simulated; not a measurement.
{"formula": "Ba2ScWO6", "space_group": "C2/m", "property": "band gap", "method": {"name": "HSE06, without phonons or spin–orbit coupling", "program": "dft", "known_error": "In our one test on a magnet of a 4d or 5d metal HSE06's gap was about 2 eV wider than the measured one, and in 44 magnetic insulators of 3d metals it missed by 0.7 eV on average."}, "notes": ["Whether the gap is direct is judged in the zone of the magnetic cell, which is twice as large as the crystal's primitive cell and folds its bands.", "Spin–orbit coupling, which is left out, may change this gap.", "An atomic sphere holds only a third to three quarters of a 4d or 5d ion's spin.", "The remaining notes are on the crystal's structure and ground state.", "The gap in r²SCAN+U may be too narrow, but a U on Mo or W can also open a gap in a crystal that is really a metal.", "The magnetic orders were compared without spin–orbit coupling, which is strong on W, and can change which is lowest.", "r²SCAN+U can choose the wrong magnetic order, or give one to a crystal that really has none.", "A U can give moments to a compound with one d electron that really has none, as it does the metal SrVO₃, and VO₂, whose ions really pair.", "With a U, an order of the d orbitals can distort a crystal far more than it really does."], "caution": "Some of these results are doubtful; see the notes after them.", "structure": {"cell": {"a": 10.175, "b": 5.934, "c": 10.236, "beta": 110.06}, "sites": [["Ba", "4i", 0.1291, 0, 0.392], ["Ba", "4i", 0.2841, 0, 0.8444], ["Sc", "4i", 0.4051, 0, 0.2174], ["W", "2a", 0, 0, 0], ["W", "2d", 0, 0.5, 0.5], ["O", "4i", 0.1873, 0, 0.1293], ["O", "4i", 0.389, 0, 0.6271], ["O", "8j", 0.0549, 0.2417, 0.8898], ["O", "8j", 0.1197, 0.2682, 0.6202]], "relaxed_in": "r²SCAN+U (U = 3 eV on W)", "starting_structure": "a calculated one from the Alexandria database"}, "values": {"band_gap_eV": 1.08, "gap_type": "indirect", "least_direct_gap_eV": 1.11, "band_gap_with_spin_orbit_eV": null, "sizes_of_the_largest_moments_within_atomic_spheres_μB": {"W": 0.4}}, "ground_state": {"method": "r²SCAN+U", "program": "dft", "energy_above_hull_meV_per_atom": 83, "band_gap_eV": 1.17, "band_gap_with_spin_orbit_eV": 1.17, "magnetic_order": "antiferromagnetic"}, "notes_on_the_results": {"notes": ["HSE06 can hold up moments and open a false gap in a compound of a 4d or 5d metal that is really a metal, as many ruthenates and molybdates are.", "HSE06 with spin–orbit coupling isn't set up here for magnets. The change that the coupling makes in r²SCAN+U would leave a gap of 1.08 eV, but what it does to this partly filled shell there needn't hold in HSE06.", "The remaining notes are on the crystal's structure and ground state.", "The crystal's relaxation began in space group R-3m with 20 atoms in the primitive cell, and didn't keep that symmetry.", "Another structure of this formula, one from Alexandria in space group R-3m, lies 69 meV per atom below the crystal.", "The lowest calculated mixture of competing phases rests on the fitted energy of W, with which that metal's compounds are usually off by 0.1 eV for each of its atoms, and seldom by over 0.3. Alloys and other metal-rich compounds of W are left out in r²SCAN+U, and one of them might lower the mixture."]}, "run_times": {"this_property": ["HSE06 single point with band energies, 2 runs (40 atoms, 12 k-points, bands at 5 k-points, spin-polarised): 60 to 68 s each on 32 vCPUs (AMD EPYC).", "PBEsol+U single point, 2 runs (40 atoms, 9 k-points, spin-polarised): 19 to 20 s each on 4 vCPUs (AMD EPYC).", "PBEsol+U search for the lowest filling of the orbitals (40 atoms, 9 k-points, spin-polarised, light settings): 3.4 min on 4 vCPUs (AMD EPYC).", "Together these used 84 vCPU-minutes."]}}